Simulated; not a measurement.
{"formula": "Rb2Sr(SeO4)2", "space_group": "R-3m", "property": "dielectric response", "method": {"name": "r²SCAN perturbation theory, at 0 K", "program": "dft", "known_error": "In our tests against measurements, in r²SCAN, electronic permittivities of main-group and closed-shell compounds were typically 4% too high (65 crystals)."}, "notes": ["The indices and the reflectance, at normal incidence, hold well below the gap and above the vibrations, and the polarisability is by Clausius and Mossotti's relation. A single permittivity is a mean over directions, and the single index and the reflectance follow from the mean electronic permittivity. The principal indices are listed lowest first, and the birefringence is their spread.", "Tensors have x along a and y in the plane of a and b, and a Born tensor is that of the atom at its site's listed position, with a row for each direction of the field. An element's sites are numbered in the structure's order.", "The listed frequencies are harmonic, at Γ and transverse, with each degenerate set given once, and a negative one is imaginary. Stability away from Γ wasn't calculated.", "The remaining notes are on the crystal's structure and ground state.", "The gap in r²SCAN is typically 20 to 30% too narrow, by our tests."], "caution": "Some of these results are doubtful; see the notes after them.", "structure": {"cell": {"a": 5.756, "c": 22.013}, "sites": [["Rb", "6c", 0, 0, 0.1985], ["Sr", "3a", 0, 0, 0], ["Se", "6c", 0, 0, 0.3974], ["O", "6c", 0, 0, 0.323], ["O", "18h", 0.1564, 0.8436, 0.5778]], "relaxed_in": "r²SCAN", "starting_structure": "a calculated one from the Materials Cloud three-dimensional crystals database, as copied in the data set Massive Atomic Diversity"}, "values": {"static_permittivity": null, "electronic_permittivity": 2.67, "ionic_permittivity": null, "refractive_index": 1.63, "principal_refractive_indices": [1.62, 1.642, 1.642], "birefringence": 0.022, "reflectance_below_the_gap": 0.058, "electronic_polarisability_Å3_per_formula_unit": 18.0, "static_permittivity_tensor": null, "electronic_permittivity_tensor": [[2.7, 0, 0], [0, 2.7, 0], [0, 0, 2.62]], "born_charges_e": [{"site": "Rb", "mean": 1.33, "tensor": [[1.23, 0, 0], [0, 1.23, 0], [0, 0, 1.53]]}, {"site": "Sr", "mean": 2.5, "tensor": [[2.71, 0, 0], [0, 2.71, 0], [0, 0, 2.1]]}, {"site": "Se", "mean": 3.14, "tensor": [[3.28, 0, 0], [0, 3.28, 0], [0, 0, 2.86]]}, {"site": "O1", "mean": -1.34, "tensor": [[-1.11, 0, 0], [0, -1.11, 0], [0, 0, -1.79]]}, {"site": "O2", "mean": -1.46, "tensor": [[-1.82, 0.41, 0.15], [0.41, -1.35, -0.09], [0.19, -0.11, -1.22]]}], "infrared_active_frequencies_cm-1": [-52, 90, 127, 149, 160, 346, 392, 422, 836, 848, 905], "permittivity_that_each_adds": null, "other_optical_frequencies_cm-1": [89, 97, 101, 133, 133, 143, 143, 336, 408, 465, 841, 848, 899], "highest_polar_longitudinal_frequency_cm-1": 941}, "ground_state": {"method": "r²SCAN", "program": "dft", "energy_above_hull_meV_per_atom": 0, "magnetic_order": "none"}, "notes_on_the_results": {"notes": ["The static permittivity is too unsure to count as a result. A vibration at Γ is imaginary, at 52i cm⁻¹, so in r²SCAN the crystal would distort, unless zero-point motion or heat holds it. The ions' response holds only at a minimum. Moving the atoms along the vibration at 52i cm⁻¹ would lower the space group to Cm or C2, or further, depending on how its components are combined. From the electrons and the real vibrations alone, the static permittivity would be 5.86 in the plane of a and b and 5.40 along c, with a mean of 5.71. That leaves out a polar vibration that came out imaginary or at zero, so a real crystal's value may be far higher for a field along that vibration's dipole.", "The lowest optical vibration's kinetic energy is 55% O and 41% Sr, and the highest one's 82% O and 18% Se.", "By site, the lowest vibration's kinetic energy is 41% Sr, 39% O1 and 16% O2.", "The structure's symmetry forbids piezoelectricity."]}, "run_times": {"this_property": ["r²SCAN DFPT Γ-point phonons, permittivity and Born charges with their ground state (13 atoms, 49 k-points, further k-points of its own for the field's response): 14 s on 16 vCPUs (AMD EPYC)."]}}